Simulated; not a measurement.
{"formula": "V2Al5Ge5", "space_group": "Cmcm", "property": "surface energy and work function", "of": {"face": "(0 0 1)", "terminations": ["Ge, with Al at 0.11 Å beneath it as cut", "AlGe, with V2AlGe at 1.36 Å beneath it as cut"]}, "method": {"name": "r²SCAN on a slab", "program": "dft", "known_error": "In our r²SCAN tests, work functions were 0.2 eV too low on average and up to 0.7 (37 faces of 16 crystals), and five elements' mean surface energies within 21% of measurement; compounds' are untested."}, "notes": ["The surface stress is rough: in our test on one face of a metal, it went from 0.8 to 1.9 N/m with the mesh and the thickness.", "The cut breaks 17.4 Al–Ge (2.56 to 2.77 Å), 5.8 V–Al (2.78 Å) and 5.8 V–Ge (2.64 Å) bonds per nm², besides 2.9 Al–Al (3.11 Å) contacts, for the two new faces together.", "The slab's two sides differ, so its energy and stress are their means, and any pair of numbers is in the order of the terminations.", "The slab is bare and stoichiometric. A learned potential (PET-OMat) chose its cut and starting positions, from which r²SCAN relaxed it, with its middle held. A reconstruction may have been missed, and no other thickness was tried."], "structure": {"cell": {"a": 5.374, "b": 12.844, "c": 11.378}, "sites": [["V", "8g", 0.2457, 0.1087, 0.25], ["Al", "4c", 0, 0.2884, 0.25], ["Al", "8f", 0, 0.0431, 0.6279], ["Al", "8f", 0, 0.3343, 0.5475], ["Ge", "4c", 0, 0.7782, 0.25], ["Ge", "8f", 0, 0.1566, 0.0569], ["Ge", "8f", 0, 0.4661, 0.1335]], "relaxed_in": "r²SCAN", "starting_structure": "a measured one from the Crystallography Open Database", "slab": {"atoms": 24, "thickness_A": 11.4, "surface_cell": {"a": 5.37, "b": 6.96, "gamma": 67.3}}}, "values": {"mean_surface_energy_J_per_m2": 1.0, "work_function_eV": [4.53, 4.2], "mean_tensile_surface_stress_averaged_over_directions_N_per_m": 0.9, "outer_atoms_move_out_from_slab_middle_A": [{"Ge": 0.02}, {"Ge": -0.02, "Al": -0.26}]}, "ground_state": {"method": "r²SCAN", "program": "dft", "energy_above_hull_meV_per_atom": 60, "magnetic_order": "none"}, "notes_on_the_results": {"notes": ["Another cut of this face gives 1.09 J/m²."]}, "run_times": {"this_property": ["The learned potential PET-OMat, first guess at the structure, which DFT may not use (24 atoms): 9 s on 4 vCPUs (Intel Xeon).", "The learned potential PET-OMat, screening and relaxations of candidate slabs, 4 runs: from 60 s (at most 112 atoms, 1 face) to 7.6 min (at most 112 atoms, 13 faces) on 16 vCPUs (AMD EPYC), summing to 13 min.", "r²SCAN relaxation in a fixed cell (24 atoms, 49 k-points, cell with vacuum, 7 steps): 28 s on 16 vCPUs (AMD EPYC).", "r²SCAN single point, 9 runs: from 14 s (24 atoms, 121 k-points, cell with vacuum) to 3.0 min (48 atoms, 360 k-points) on 16 vCPUs, summing to 11 min.", "r²SCAN relaxation in a fixed cell, 4 runs (cell with vacuum): from 18 s (24 atoms, 49 k-points, 9 steps) to 2.7 min (96 atoms, 12 k-points, 8 steps) on 16 vCPUs (AMD EPYC), summing to 5.0 min.", "Together these used 7.9 vCPU-hours.", "These runs were for 5 cuts of its faces together."]}}